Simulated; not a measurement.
{"formula": "TiV4Mn", "space_group": "C2/m", "property": "magnetocrystalline anisotropy and orbital moments", "method": {"name": "r²SCAN with spin–orbit coupling, in the projected form, by second variation, summed by tetrahedra, without the spins' canting", "program": "dft", "known_error": "On 20 ferromagnetic metals in our tests, given their measured structures and orders, it had the measured easy direction for 16 and the anisotropy constant within a factor of two for 10, but another order can reverse its sign. r²SCAN has no unique form for spins that can tilt. On 60 random magnets with small cells, in the DFT code but with smearing, older PAW data and coarser k-meshes, the spin–orbit part in its multicollinear form, which we trust less, differed from the projected form's by a median of 21%, and had the other sign for 6."}, "notes": ["The anisotropy is for 0 K, and includes the dipolar energy. We haven't tested the orbital moments against measurements.", "The remaining notes are on the crystal's structure and ground state.", "r²SCAN can give a metal moments that are too large, or that the real one lacks, and can choose the wrong order."], "structure": {"cell": {"a": 9.148, "b": 4.206, "c": 5.375, "beta": 126.27}, "sites": [["Ti", "2a", 0, 0, 0], ["V", "4i", 0.3214, 0, 0.6482], ["V", "4i", 0.3419, 0, 0.1684], ["Mn", "2c", 0, 0, 0.5]], "relaxed_in": "r²SCAN", "starting_structure": "a calculated one from the Alexandria database"}, "values": {"anisotropy_constant_MJ_per_m3": 0.03, "anisotropy_energy_meV_per_magnetic_atom": 0.0031, "easy_axis": "b", "hard_axis": "[−0.28 0 1]", "direction_is_clear_of_the_k_point_error": true, "orbital_moments_μB": {"spins along b": {"Ti": -0.006, "V1": -0.017, "V2": -0.021, "Mn": 0.006}, "spins along [0.70 0 1]": {"Ti": -0.006, "V1": -0.015, "V2": -0.02, "Mn": 0.007}}}, "ground_state": {"method": "r²SCAN", "program": "dft", "energy_above_hull_meV_per_atom": 55, "magnetic_order": "antiferromagnetic", "kind_of_order_is_decided_in_this_method": false}, "notes_on_the_results": {"notes": ["In the calculated order, spins are opposed in all of the V1–V1 pairs at 2.49 Å and in all of the Mn–V1 pairs at 2.55 Å. An element's sites are numbered as they come in the structure. The real crystal's pattern can be another.", "Spin–orbit coupling is added to the collinear state by second variation. In r²SCAN the spin moments within atomic spheres are Ti ±0.22, V1 ±1.11, V2 ±1.33, Mn ±2.38 μB. The magnetic atoms are taken to be those of V1, V2 and Mn.", "The easiest direction is b. Spins along [0.70 0 1] cost 0.0031 meV per magnetic atom more, and along [−0.28 0 1], the hardest, 0.0106. The barrier between the first two is K = 0.0300 MJ/m³, to within about 0.0016 from the k-points and how they are summed.", "In meV per magnetic atom, the energy along [0.70 0 1] less that along b is made of +0.0046 from spin–orbit coupling in second variation with smearing, +0.0000 from removing the smearing and −0.0015 from the dipolar fields between the atoms (without a sample's shape). Half the change in each element's spin–orbit energy is Ti −0.0005, V +0.0035, Mn +0.0016. That splits what two elements cause together equally between them, and would add up to the first part if second order were exact.", "Orbital moments are means over a site's atoms, projected on orthogonalised (Löwdin) atomic orbitals, in second variation, and positive where parallel to the atom's spin.", "The dipolar part is summed over the spin density of the run without spin–orbit coupling. It leaves out each atom's field on itself, taking an atom to be all the points that lie nearest to it. With touching spheres as the atoms, it would be −0.0016 meV per magnetic atom, in place of −0.0015.", "In its projected form, r²SCAN sees the spin density only along the direction that is being tested, so a tilt of the spins away from that direction has no exchange field. Symmetry lets the spins cant when they lie along some of these directions. The projected form leaves out the energy of that canting, which can exceed the whole anisotropy, and reverse its sign.", "The finest k-mesh has 2,016 points. The directions' energies are summed on it by tetrahedra, which have no smearing but converge more slowly with the k-mesh. The density, the spin and orbital moments and the elements' shares have a Gaussian smearing of 0.1 eV. The PAW data and the cutoff, of 528 eV, are the defaults of the DFT code."]}, "run_times": {"this_property": ["r²SCAN single point (12 atoms, 252 k-points, spin-polarised): 20 s on 8 vCPUs (Intel Xeon).", "NumPy and SciPy, dipolar sum over the spin density: 3 s on 8 vCPUs (Intel Xeon).", "r²SCAN single point with force-theorem magnetic anisotropy, continued from the converged state (12 atoms, 252 k-points, 2,016-point k-mesh for the non-self-consistent bands, spin-polarised): 5.7 min on 8 vCPUs (Intel Xeon).", "Together these used 49 vCPU-minutes."]}}